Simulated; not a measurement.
{"formula": "Ca2RhAu", "space_group": "P4/mmm", "property": "electric field gradients and quadrupole couplings", "method": {"name": "r²SCAN", "program": "dft", "known_error": "These runs use's own PAW data, which differ from the ground state's."}, "notes": ["The gradients are for atoms at rest. Vzz is the tensor's principal value of largest size. A coupling is the size of eQVzz/h, for the isotope's tabulated quadrupole moment Q (Stone, IAEA, INDC(NDS)-0833, 2021).", "Spin–orbit coupling is left out, which can move the gradients at and beside Au. In our tests it moved some heavy elements' by next to nothing, and Bi's in Bi₂Se₃ by over half."], "caution": "Some of these results are doubtful; see the notes after them.", "values": {"sites": {"Ca": {"Vzz_1e21_V_per_m2": -0.17, "asymmetry": 0.0, "isotope": "43Ca", "quadrupole_coupling_size_MHz": 0.169, "highest_NQR_line_MHz": 0.036}, "Rh": {"Vzz_1e21_V_per_m2": 4.27, "asymmetry": 0.0}, "Au": {"Vzz_1e21_V_per_m2": -5.25, "asymmetry": 0.0, "Vzz_axis": "along c", "isotope": "197Au", "quadrupole_coupling_size_MHz": 69.4, "highest_NQR_line_MHz": 34.7}}}, "structure": {"cell": {"a": 3.445, "c": 7.257}, "sites": [["Ca", "2g", 0, 0, 0.2315], ["Rh", "1c", 0.5, 0.5, 0], ["Au", "1d", 0.5, 0.5, 0.5]], "relaxed_in": "r²SCAN", "starting_structure": "a calculated one from the Alexandria database"}, "ground_state": {"method": "r²SCAN", "program": "dft", "energy_above_hull_meV_per_atom": 49, "magnetic_order": "none"}, "notes_on_the_results": {"notes": ["By Löwdin's projections in the DFT code, Au's d orbitals hold 9.73 electrons, and dxy + dx²−y² − (dxz + dyz)/2 − dz² is +0.01, with z along the axis of Vzz. These counts move charge from anions to cations, so they compare only between sites with like neighbours, and to about 0.03 electron. A positive imbalance makes Vzz more positive, but uneven p orbitals, which aren't counted, often outweigh it.", "The gradient at Au is less sure than the known error says. Those of linear gold(I) were 11 to 38% too small, and those of square-planar gold(III) up to 1.9 mm/s off, most of all where the measured one is near zero.", "At Ca and Rh, a coarser mesh of k-points may change the gradient by up to a quarter, or by 0.04 × 10²¹ V/m² where it is small.", "The remaining notes are on the crystal's structure and ground state.", "Spin–orbit coupling takes the ground state's density of states at the Fermi level from 0.26 to 0.32 per eV per atom."]}, "run_times": {"this_property": ["r²SCAN single point with electric field gradients (4 atoms, 11,264 k-points): 2.1 min on 4 vCPUs (Intel Xeon).", "r²SCAN single point with electric field gradients on a coarser k-mesh as a check (4 atoms, 4,536 k-points): 53 s on 4 vCPUs (Intel Xeon).", "r²SCAN single point (4 atoms, 2,352 k-points): 17 s on 4 vCPUs (AMD EPYC).", "Together these used 13 vCPU-minutes."]}}